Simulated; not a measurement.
{"formula": "Co4As3S5", "space_group": "R3", "property": "electric field gradients and quadrupole couplings", "method": {"name": "r²SCAN", "program": "dft", "known_error": "In our tests on 74 crystals, none a known magnet or with a U, 83 quadrupole couplings lay typically 10% from the measured ones, but small ones can be far off, and in four salts with nearly degenerate d orbitals Fe's Mössbauer splittings were mostly 1.6 to 3 times too large."}, "notes": ["The gradients are for atoms at rest. Vzz is the tensor's principal value of largest size. A coupling is the size of eQVzz/h, for the isotope's tabulated quadrupole moment Q (Stone, IAEA, INDC(NDS)-0833, 2021). A site's number counts its element's sites in the structure's order.", "The gradients are those of the magnetic state, whose order, uneven filling of the orbitals or slight distortion can give a site a gradient or an asymmetry that the structure's symmetry forbids. Where it makes a site's atoms differ, the largest is given. An NQR line leaves out the hyperfine field of that order, which would split it.", "The remaining notes are on the crystal's structure and ground state.", "r²SCAN can give a metal moments that are too large, or that the real one lacks, and can choose the wrong order."], "caution": "Some of these results are doubtful; see the notes after them.", "structure": {"cell": {"a": 7.859, "c": 9.588}, "sites": [["Co", "3a", 0, 0, 0], ["Co", "9b", 0.0007, 0.5067, 0.992], ["As", "9b", 0.0074, 0.2519, 0.8672], ["S", "3a", 0, 0, 0.3781], ["S", "3a", 0, 0, 0.6058], ["S", "9b", 0.0909, 0.6772, 0.7876]], "relaxed_in": "r²SCAN", "starting_structure": "a calculated one, made by putting other elements into a structure from the Materials Project or the Crystallography Open Database and relaxing it with the learned potential PET-OMat"}, "values": {"sites": {"Co1": {"Vzz_1e21_V_per_m2": -3.43, "asymmetry": 0.0, "isotope": "59Co", "quadrupole_coupling_size_MHz": 34.9, "highest_NQR_line_MHz": 7.47}, "Co2": {"Vzz_1e21_V_per_m2": 4.13, "asymmetry": 0.83, "isotope": "59Co", "quadrupole_coupling_size_MHz": 41.9, "highest_NQR_line_MHz": 8.32}, "As": {"Vzz_1e21_V_per_m2": 25.3, "asymmetry": 0.06, "Vzz_axis": "towards a neighbouring S", "isotope": "75As", "quadrupole_coupling_size_MHz": 190, "highest_NQR_line_MHz": 95.1}, "S1": {"Vzz_1e21_V_per_m2": 15.6, "asymmetry": 0.0, "isotope": "33S", "quadrupole_coupling_size_MHz": 26.3, "highest_NQR_line_MHz": 13.1}, "S2": {"Vzz_1e21_V_per_m2": 16.1, "asymmetry": 0.0, "isotope": "33S", "quadrupole_coupling_size_MHz": 27.0, "highest_NQR_line_MHz": 13.5}, "S3": {"Vzz_1e21_V_per_m2": 6.72, "asymmetry": 0.1, "isotope": "33S", "quadrupole_coupling_size_MHz": 11.3, "highest_NQR_line_MHz": 5.65}}}, "ground_state": {"method": "r²SCAN", "program": "dft", "energy_above_hull_meV_per_atom": 40, "magnetic_order": "ferromagnetic"}, "notes_on_the_results": {"notes": ["Among the atoms of As, Vzz lies along 3 different directions.", "By Löwdin's projections, As's p orbital along the axis of Vzz holds 0.86 electrons, and the two across it 1.25 each on average. These counts move charge from anions to cations, so they compare only between sites with like neighbours, and to about 0.03 electron. In our tests such counts followed large changes of a gradient, but not always those of about 10%.", "At Co1, Co2, S1, S2 and S3, a coarser mesh of k-points may change the gradient by up to a quarter, or by 0.04 × 10²¹ V/m² where it is small.", "Where the asymmetry is near 1, Vzz's sign and axis say little."]}, "run_times": {"this_property": ["r²SCAN single point with electric field gradients, 2 runs (12 atoms, spin-polarised): 62 s (648 k-points) and 1.7 min (1,024 k-points) on 16 vCPUs (AMD EPYC).", "r²SCAN single point (12 atoms, 648 k-points, spin-polarised): 78 s on 16 vCPUs (AMD EPYC).", "Together these used 65 vCPU-minutes."]}}